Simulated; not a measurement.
{"formula": "As", "space_group": "R-3m", "property": "Seebeck coefficient against doping and temperature", "of": {"carriers": "holes"}, "method": {"name": "Boltzmann equation at a constant relaxation time, on HSE06's bands with spin–orbit coupling, as our own script fitted them to its levels and r²SCAN's", "program": "The DFT code and BoltzTraP2 26.3.1", "known_error": "In our tests on five undoped semimetals at 300 K, it had the wrong sign in two, and missed the measured coefficients by 8 to 79 μV/K, while it gave another, Fe₂VAl, a false gap of about 1 eV. In later tests with the DFT code on ScAs and WSi₂, whose bands overlap by over 1 eV, it had the right signs, and missed their small coefficients by up to 7 μV/K. Our only test on a doped crystal whose bands overlap by over 0.1 eV in r²SCAN was Cu₃SbSe₄, which is really a semiconductor, and there it missed measured coefficients by up to 370 μV/K."}, "notes": ["BoltzTraP2 interpolated the bands from 631 k-points that symmetry leaves distinct, and misses further points near the edges by about 9 meV.", "Each mass is that of one parabolic band with as many holes and the same conductivity or Seebeck coefficient. Those are of the holes alone, and count the undoped crystal's own among them.", "The values without an axis are for grains of all orientations side by side.", "While one sign of carrier conducts, the coefficient depends on how the relaxation time changes with energy, and not on its length. The second set of values has scattering in proportion to the density of states, which in doped crystals missed measurements by more, nearly always falling short, and sometimes had the wrong sign. Among undoped semimetals it had the measured sign in CoSi, NbP, NbAs, TaAs and ScAs, but on r²SCAN's bands not in Fe₂VAl.", "Doping only moves the Fermi level in the static crystal's bands, which is crude at 10²¹ per cm³. Phonon drag and polarons are left out, and whether the crystal can be so doped or so heated isn't calculated."], "caution": "Some of these results are doubtful; see the notes after them.", "structure": {"cell": {"a": 3.76, "c": 10.75}, "sites": [["As", "6c", 0, 0, 0.2259]], "relaxed_in": "r²SCAN+rVV10", "starting_structure": "a measured one from the Crystallography Open Database"}, "values": {"net_doping_per_cm3": [1e+18, 1e+19, 1e+20, 1e+21], "seebeck_coefficient_microvolt_per_K": {"300 K": [9, 9, 8, 9], "600 K": [15, 15, 15, 18], "900 K": [14, 14, 17, 27]}, "seebeck_coefficient_with_scattering_by_density_of_states_microvolt_per_K": {"300 K": [5, 5, 4, 8], "600 K": [9, 9, 8, 11], "900 K": [13, 13, 13, 13]}, "seebeck_coefficient_by_axis_microvolt_per_K": {"a": {"300 K": [16, 16, 14, 10], "600 K": [26, 26, 26, 20], "900 K": [29, 29, 31, 30]}, "c": {"300 K": [-6, -6, -7, 5], "600 K": [-12, -12, -12, 10], "900 K": [-21, -21, -19, 15]}}, "conductivity_over_relaxation_time_1e18_per_ohm_m_s": {"300 K": [120, 130, 130, 160], "600 K": [120, 130, 130, 170], "900 K": [130, 130, 130, 170]}, "conductivity_over_relaxation_time_by_axis_1e18_per_ohm_m_s": {"a": {"300 K": [130, 130, 140, 200], "600 K": [130, 130, 140, 200], "900 K": [140, 140, 140, 200]}, "c": {"300 K": [110, 110, 110, 92], "600 K": [110, 110, 110, 97], "900 K": [110, 110, 110, 100]}}, "undoped_seebeck_coefficient_microvolt_per_K": {"300 K": 9, "600 K": 15, "900 K": 14}, "undoped_seebeck_coefficient_with_scattering_by_density_of_states_microvolt_per_K": {"300 K": 5, "600 K": 9, "900 K": 13}, "undoped_seebeck_coefficient_by_axis_microvolt_per_K": {"a": {"300 K": 16, "600 K": 26, "900 K": 29}, "c": {"300 K": -6, "600 K": -12, "900 K": -21}}, "undoped_conductivity_over_relaxation_time_1e18_per_ohm_m_s": {"300 K": 120, "600 K": 120, "900 K": 130}, "undoped_conductivity_over_relaxation_time_by_axis_1e18_per_ohm_m_s": {"a": {"300 K": 130, "600 K": 130, "900 K": 140}, "c": {"300 K": 110, "600 K": 110, "900 K": 110}}, "undoped_carriers_of_each_sign_per_cm3": {"300 K": 2.6e+20, "600 K": 2.8e+20, "900 K": 3.2e+20}, "fermi_level_below_the_valence_band_top_eV": {"300 K": [0.26, 0.27, 0.29, 0.53], "600 K": [0.26, 0.26, 0.29, 0.53], "900 K": [0.26, 0.26, 0.29, 0.53]}, "conductivity_mass_in_electron_masses": {"300 K": [0.098, 0.099, 0.11, 0.18], "600 K": [0.11, 0.11, 0.11, 0.18], "900 K": [0.12, 0.12, 0.13, 0.19]}, "seebeck_mass_in_electron_masses": {"300 K": [0.47, 0.47, 0.46, 0.45], "600 K": [0.48, 0.48, 0.47, 0.47], "900 K": [0.49, 0.49, 0.48, 0.49]}, "highest_power_factor_over_relaxation_time_1e10_W_per_m_K2_s": {"300 K": 1.3, "600 K": 5.6, "900 K": 13}, "doping_at_that_power_factor_per_cm3": {"300 K": 1e+21, "600 K": 1e+21, "900 K": 1e+21}, "seebeck_coefficient_at_that_power_factor_microvolt_per_K": {"300 K": 9, "600 K": 18, "900 K": 27}, "overlap_of_these_bands_eV": 0.57}, "ground_state": {"method": "r²SCAN+rVV10", "program": "dft", "energy_above_hull_meV_per_atom": 0, "magnetic_order": "none"}, "notes_on_the_results": {"notes": ["The bands are r²SCAN's, corrected by a fit to HSE06's own levels at 116 k-points. Near the edges the fit misses a point that is left out of it by about 21 meV, on average.", "The bands have an overlap of 0.57 eV, against an overlap of 0.56 eV in r²SCAN with spin–orbit coupling. A narrow gap or an overlap can change much with the method, and these results with it.", "Within 0.3 eV of their top, the valence bands have maxima at a point near k = (0.12, 0.01, 0.93) (6 valleys) and at a point near k = (0.05, 0.04, 1.48) (6 valleys, 0.17 eV lower). Here k is in the reciprocal axes of the conventional cell. Valleys with a barrier of under 15 meV between them count as one.", "If the real crystal has a gap, even HSE06 may leave it too narrow or closed, since the structure was relaxed without one, which can move the bonds that set it.", "The undoped crystal's own electrons and holes change the coefficient by 10 μV/K or more up to 10²⁰ per cm³ at 300 K, up to 10²⁰ at 600 K and up to 10²¹ at 900 K, and the second set's often at heavier doping and lower temperature too. Those values hang on the overlap, and on giving electrons and holes the same relaxation time.", "The undoped values hang on the overlap, and the coefficient above all on the assumption that electrons and holes have the same relaxation time.", "The highest power factor is sought among the dopings of 10¹⁷ to 10²¹ per cm³ that give the coefficient the carriers' own sign, and leave the Fermi level within 0.5 eV of the overlap. At 300, 600 and 900 K it is still rising at one of those limits. At 300, 600 and 900 K its coefficient is under 100 μV/K in size, so the carriers' own conduction of heat would leave a poor thermoelectric."]}, "run_times": {"this_property": ["r²SCAN single point, 2 runs (2 atoms): 5 s (6×6×6 k-mesh) and 11 s (5,488 k-points) on 4 vCPUs.", "r²SCAN single point with band energies, 4 runs (2 atoms, 11×11×11 k-mesh): from 5 s (bands at 53 k-points) to 12 s (bands at 1,852 k-points) on 4 vCPUs (AMD EPYC), summing to 30 s.", "r²SCAN+SOC single point with band energies, 5 runs (2 atoms, 11×11×11 k-mesh): from 11 s (bands at 4 k-points) to 24 s (bands at 266 k-points) on 4 vCPUs, summing to 87 s.", "r²SCAN+SOC single point with band energies (2 atoms, 11×11×11 k-mesh, bands at 298 k-points): 7 s on 16 vCPUs (AMD EPYC).", "Gaussian-process model of a hybrid's correction to the bands, 5 runs: 1 to 2 s each on 4 vCPUs (AMD EPYC), summing to 6 s.", "HSE06+SOC single point with band energies, 4 runs (2 atoms, 196 k-points, light settings): from 26 s to 29 s (both of those: bands at 20 k-points) on 16 vCPUs (AMD EPYC), summing to 1.8 min.", "BoltzTraP2, band interpolation and Boltzmann transport (2 atoms, 4 bands, 631 irreducible k-points): 9 s on 4 vCPUs (AMD EPYC).", "BoltzTraP2, band interpolation and search for valleys (2 atoms, 4 bands, 631 irreducible k-points): 7 s on 4 vCPUs (AMD EPYC).", "Together these used 42 vCPU-minutes."]}}